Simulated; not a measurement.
{"material": "amorphous In₇₉Ge₂₁ oxide", "family": "amorphous oxide semiconductors", "design": {"base": "In", "second": "Ge", "second_percent": 21, "third": null, "third_percent": 0, "fourth": null, "fourth_percent": 0}, "nominal_atomic_percent": {"Ge": 8.06, "In": 30.33, "O": 61.61}, "method": "The learned potential PET-MAD-S 1.6 cooled 6 melts of about 99 atoms (starting temperature 3500 to 4100 K) at 77 to 89 K/ps, with its pressure corrected to DFT's, to 45% of their starting temperature, and then to 300 K in a few ps. r²SCAN+rVV10 then relaxed each glass's atoms and volume at 0 K. Springs kept the hot anions from pairing. So fast a quench leaves more disorder than a real glass has, and the composition may really crystallise or unmix. VASP then calculated the cells in r²SCAN+rVV10 at one k-point, without spin. A cell counts as relaxed if no force is over 0.15 eV/Å. A learned potential proposes how the ions follow a strain or a field, and directions in which it slides are pinned. That can leave one cell's modulus a fifth too high. The moduli are Voigt's averages, an upper bound. Neighbours are counted within 1.32 times the cation's usual distance to its three nearest anions, and their means are over the cations. The mean bond length averages each kind of bond's median. The formation energy is from the elements' crystals and molecules, whose runs had their own cutoff and k-meshes, with no correction. The electrons' responses are plain r²SCAN's. ε∞ is from our DFT code, by perturbation theory on a 3×3×3 mesh, with the cells as VASP had relaxed them. The ions' part of κ is VASP's, with Born charges from a finite field at one k-point. The spectrum is VASP's, of independent electrons on a 3×3×3 mesh, with the empty bands raised by HSE06's shift. Tauc's line is fitted where α is 30,000 to 200,000 per cm, and no gap is given where it ends well below the cells' lowest transitions. The index is at 633 nm, from our DFT code's ε∞, with that spectrum's dispersion.", "check_against_measurements": {"summary": "Against measurements on dense films and bulk glasses of oxides and oxynitrides, this method's mean error, and its root-mean-square error in a change, were: density 1% low and 5% (45 cases); Young's modulus 18% low and 21% (29 cases); index 1% high and 3% (34 cases); dielectric constant κ 3% low and 37% (76 cases); Tauc gap 13% low and 23% (31 cases, and 1 with no value). Over amorphous materials of all sorts, they were 1% high and 2% for 50 bond lengths, and 1% high and 13% for 53 coordination numbers. No formation energy or thermal conductivity was compared. Those cases had ε∞ from VASP's finite field at one k-point, so the index and κ with our DFT code's ε∞ haven't been compared with measurements.", "properties": {"density": {"bar": "met", "least_change_taken_as_resolved": "12%"}, "Young's modulus": {"bar": "missed, with an error in a change of 21% (23% among films), against a bar of 11% and 64% for predicting no change", "least_change_taken_as_resolved": "26%"}, "refractive index": {"bar": "missed, with an error in a change of 4.1% among films, against a bar of 3.5% and 19% for predicting no change", "least_change_taken_as_resolved": "7%"}, "dielectric constant κ": {"bar": "missed, with an error in a change of 37% (45% among films), against a bar of 15% and 90% for predicting no change", "least_change_taken_as_resolved": "57%"}, "mean bond length": {"bar": "missed, with an error in a change of 2.7% among films, against a bar of 2% and 22% for predicting no change", "least_change_taken_as_resolved": "4%"}, "mean coordination number": {"bar": "missed, with an error in a change of 13% (15% among films), against a bar of 10% and 69% for predicting no change", "least_change_taken_as_resolved": "17%"}}}, "density_g_per_cm3": {"mean": 6.386, "standard_error": 0.045, "cells": 6}, "youngs_modulus_gpa": {"mean": 98.377, "standard_error": 1.989, "cells": 6}, "refractive_index": {"mean": 2.108, "standard_error": 0.007, "cells": 4}, "static_dielectric_constant": {"mean": 14.806, "standard_error": 0.655, "cells": 4}, "mean_coordination": {"mean": 5.434, "standard_error": 0.059, "cells": 6}, "mean_bond_length_angstrom": {"mean": 2.095, "standard_error": 0.002, "cells": 6}, "formation_energy_ev_per_atom": {"mean": -1.779, "standard_error": 0.007, "cells": 6}, "reuss_lower_bound_on_youngs_modulus_gpa": 88.664, "neighbours": {"Ge": {"O": {"number": 4.312, "median_distance_angstrom": 1.777}}, "In": {"O": {"number": 5.733, "median_distance_angstrom": 2.159}}, "O": {"Ge": {"number": 0.566, "median_distance_angstrom": 1.777}, "In": {"number": 2.82, "median_distance_angstrom": 2.159}}}, "notes_on_the_results": {"remarks": ["HSE06's highest filled and lowest empty levels at Γ, which may be a defect's, lie 2.33, 2.32, 2.33, 2.37 eV apart in the cells. It puts the six levels on each side of the gap 1.11 eV further apart, on average, than r²SCAN does.", "No Tauc gap is given, since the fitted line ends below the cells' lowest transitions.", "The cells' own indices are 2.113, 2.121, 2.087, 2.112, and those cells' mean density is 6.409 g/cm³."]}, "run_times": ["r²SCAN response to a field in our DFT code, 4 runs (99 atoms): 28 to 30 s each on one H100."]}